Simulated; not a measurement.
{"formula": "Nb3Ni3C", "space_group": "Fd-3m", "property": "relaxed structure and formation energy", "method": {"name": "r²SCAN", "program": "dft", "known_error": "On magnetic metals in our tests, it missed measured formation enthalpies by 0.08 eV per atom and volumes by 2% on average. Its competing phases and elements may have used one too. Put on one zero, their energies agreed within 0.13 meV per atom in nine of ten, but about one magnetic run in fifty ended in another state."}, "notes": ["A learned potential took the relaxation's first steps, and DFT finished it. No distortion of lower symmetry was looked for, except any that an order of spins or orbitals brings, so the crystal may be unstable against one.", "The hull is built from a list of measured and predicted phases of these elements, in the same method. Most of those were relaxed by a learned potential and then loosely by DFT, which in a few left the potential's cell as it was.", "In our tests the cohesive energies of 22 transition metals missed by 0.4 eV per atom on average, and a compound carries its elements' errors in proportion.", "The states at the Fermi level are averaged over about 0.1 eV.", "A label such as Ni1 counts that element's sites, in the structure's order.", "The formation energy is relative to bcc Nb, ferromagnetic fcc Ni and graphite.", "Our list of phases has no other structure of this formula, so none was compared."], "caution": "Some of these results are doubtful; see the notes after them.", "structure": {"origin_choice": 2, "cell": {"a": 11.315}, "sites": [["Nb", "48f", 0.4289, 0.125, 0.125], ["Ni", "16c", 0, 0, 0], ["Ni", "32e", 0.2056, 0.2056, 0.2056], ["C", "16d", 0.5, 0.5, 0.5]], "relaxed_in": "r²SCAN", "before_relaxation": {"source": "a calculated one from the Materials Project", "space_group": "Fd-3m", "origin_choice": 2, "cell": {"a": 11.399}, "sites": [["Nb", "48f", 0.4294, 0.125, 0.125], ["Ni", "16c", 0, 0, 0], ["Ni", "32e", 0.2052, 0.2052, 0.2052], ["C", "16d", 0.5, 0.5, 0.5]]}}, "values": {"formation_energy_eV_per_atom": -0.327, "energy_above_hull_meV_per_atom": 87, "cohesive_energy_eV_per_atom": 6.17, "band_gap_eV": 0.0, "states_at_fermi_level_per_eV_per_atom": 0.9, "unenhanced_sommerfeld_coefficient_mJ_per_K2_per_mol_of_atoms": 2.11, "density_g_per_cm3": 8.56, "volume_Å3_per_atom": 12.93, "magnetic_order": "ferromagnetic", "kind_of_order_is_decided_in_this_method": true, "net_moment_μB_per_formula_unit": 1.28, "dimensions_of_bonding": 3, "is_polar": false, "nearest_neighbours_Å": {"Nb–C": 2.16, "Ni–Ni": 2.43}, "neighbours": {"Nb": "2 C at 2.16 Å (136° apart), 6 Ni (2 at 2.73, 2 at 2.84 and 2 at 2.85 Å) and 8 Nb (4 at 2.96 and 4 at 3.14 Å)", "Ni1": "6 Ni at 2.43 Å and 6 Nb at 2.85 Å [icosahedron]", "Ni2": "6 Ni (3 at 2.43 and 3 at 2.58 Å) and 6 Nb (3 at 2.73 and 3 at 2.84 Å) [icosahedron]", "C": "6 Nb at 2.16 Å [CNb₆ octahedron, angles 87 to 93°]"}, "lowest_mixture_of_other_formulas": [{"formula": "NbNi3", "space_group": "Pmmn", "share_of_atoms": 0.571, "formation_energy_eV_per_atom": -0.281, "structure_is_from": "the Materials Project"}, {"formula": "Nb2C", "space_group": "Pnma", "share_of_atoms": 0.429, "formation_energy_eV_per_atom": -0.591, "structure_is_from": "the Materials Project"}], "energy_above_that_mixture_meV_per_atom": 87}, "notes_on_the_results": {"notes": ["The relaxed crystal is itself among the listed phases, one from the Materials Project, and the Materials Project or the COD lists a sample in its space group.", "DFT often gives a metal weak moments that the real one lacks, so this one's may not be real."]}, "run_times": {"relaxation_and_ground_state": ["The learned potential PET-OMat, first guess at the structure, which DFT may not use (28 atoms): 16 s on 4 vCPUs (Intel Xeon).", "r²SCAN single point, 4 runs (28 atoms, spin-polarised): from 8 s (3×3×3 k-mesh) to 36 s (5×5×5 k-mesh, light settings) on 16 vCPUs (AMD EPYC), summing to 78 s.", "r²SCAN single point, 2 runs (28 atoms, light settings): 20 s (5×5×5 k-mesh) and 91 s (128 k-points, spin-polarised) on 4 vCPUs.", "r²SCAN relaxation (28 atoms, 5×5×5 k-mesh, spin-polarised, 6 steps): 66 s on 4 vCPUs (Intel Xeon 6975P-C).", "r²SCAN single point, 2 runs (28 atoms, 5×5×5 k-mesh, spin-polarised, light settings): 4.6 to 16 min each on 4 vCPUs (Intel Xeon).", "r²SCAN single point, 2 runs (56 atoms, 64 k-points, spin-polarised, light settings): 12 to 47 s each on one H100 GPU.", "r²SCAN single point, 6 runs (spin-polarised): from 2.0 min (56 atoms, 64 k-points, light settings) to 15 min (112 atoms, 32 k-points, light settings) on 16 vCPUs (AMD EPYC), summing to 32 min.", "r²SCAN single point with band energies (28 atoms, 6×6×6 k-mesh, bands at 29 k-points, spin-polarised): 30 s on 16 vCPUs (AMD EPYC).", "Together these used 11 vCPU-hours and 59 s of an H100."]}}